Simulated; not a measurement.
{"formula": "Fe3Te4", "space_group": "R-3", "property": "relaxed structure and formation energy", "method": {"name": "r²SCAN", "program": "dft", "known_error": "On magnetic metals in our tests, it missed measured formation enthalpies by 0.08 eV per atom and volumes by 2% on average. Its competing phases and elements may have used any of our builds. Put on one zero, their energies agreed within 0.13 meV per atom in nine of ten, but about one magnetic run in fifty ended in another state."}, "notes": ["A learned potential took the relaxation's first steps, and DFT finished it. No distortion of lower symmetry was looked for, except any that an order of spins or orbitals brings, so the crystal may be unstable against one.", "The values with spin–orbit coupling rest on a further run, with no atom moved and the spins started along c. All the others leave it out.", "The hull is built from a list of measured and predicted phases of these elements, in the same method. Most of those were relaxed by a learned potential and then loosely by DFT, which in a few left the potential's cell as it was.", "In our tests the cohesive energies of 22 transition metals missed by 0.4 eV per atom on average, and a compound carries its elements' errors in proportion.", "The states at the Fermi level are averaged over about 0.1 eV.", "A label such as Te1 counts that element's sites, in the structure's order.", "The formation energy is relative to ferromagnetic bcc Fe and trigonal Te.", "r²SCAN can give a metal moments that are too large, or that the real one lacks, and can choose the wrong order."], "structure": {"cell": {"a": 10.032, "c": 11.253}, "sites": [["Fe", "18f", 0.0079, 0.1465, 0.3955], ["Te", "6c", 0, 0, 0.2019], ["Te", "18f", 0.0155, 0.3687, 0.2494]], "relaxed_in": "r²SCAN", "before_relaxation": {"source": "a calculated one from the Open Quantum Materials Database", "space_group": "R-3", "cell": {"a": 9.877, "c": 10.814}, "sites": [["Fe", "18f", 0.0077, 0.1518, 0.4004], ["Te", "6c", 0, 0, 0.2039], ["Te", "18f", 0.0139, 0.3726, 0.2554]]}}, "values": {"formation_energy_eV_per_atom": -0.041, "energy_above_hull_meV_per_atom": 74, "cohesive_energy_eV_per_atom": 3.34, "band_gap_eV": 0.0, "states_at_fermi_level_per_eV_per_atom": 0.42, "unenhanced_sommerfeld_coefficient_mJ_per_K2_per_mol_of_atoms": 0.99, "density_g_per_cm3": 6.89, "volume_Å3_per_atom": 23.35, "magnetic_order": "ferromagnetic", "kind_of_order_is_decided_in_this_method": true, "net_moment_μB_per_formula_unit": 7.18, "formation_energy_with_spin_orbit_eV_per_atom": -0.04, "band_gap_with_spin_orbit_eV": 0.0, "states_at_fermi_level_with_spin_orbit_per_eV_per_atom": 0.44, "dimensions_of_bonding": 3, "is_polar": false, "nearest_neighbours_Å": {"Fe–Fe": 2.48, "Fe–Te": 2.61}, "neighbours": {"Fe": "4 Fe (2 at 2.48 and 2 at 2.75 Å) and 5 Te at 2.61 to 2.74 Å", "Te1": "3 Fe at 2.61 Å", "Te2": "4 Fe (2 at 2.68, 1 at 2.70 and 1 at 2.74 Å)"}, "lowest_mixture_of_other_formulas": [{"formula": "FeTe", "space_group": "Cmme", "share_of_atoms": 0.857, "formation_energy_eV_per_atom": -0.134, "structure_is_from": "the Materials Project"}, {"formula": "Te", "share_of_atoms": 0.143}], "energy_above_that_mixture_meV_per_atom": 74}, "notes_on_the_results": {"notes": ["Through its 5 Te, Fe shares edges with 5 Fe, and corners with 4 Fe (Fe–Te–Fe 127 to 135°).", "Another structure of this formula, one built by analogy with a form of Ni₃Te₄, in space group C2/m, lies 21 meV per atom above the crystal."]}, "run_times": {"relaxation_and_ground_state": ["The learned potential PET-OMat, first guess at the structure, which DFT may not use (14 atoms): 9 s on 4 vCPUs (AMD EPYC).", "r²SCAN single point, 2 runs (14 atoms): 24 s (160 k-points, light settings) and 28 s (54 k-points, spin-polarised) on 4 vCPUs (AMD EPYC).", "r²SCAN single point, 13 runs (spin-polarised): from 10 s to 80 s (both of those: 28 atoms, 80 k-points, light settings) on 16 vCPUs (AMD EPYC), summing to 7.4 min.", "r²SCAN relaxation, 8 runs (spin-polarised): from 32 s (14 atoms, 128 k-points, 6 steps) to 5.9 min (28 atoms, 60 k-points, 14 steps) on 16 vCPUs (AMD EPYC), summing to 18 min.", "r²SCAN single point with band energies (14 atoms, 275 k-points, bands at 112 k-points, spin-polarised): 60 s on 16 vCPUs (AMD EPYC).", "r²SCAN single point with density of states (14 atoms, 54 k-points, 432-point k-mesh for the density of states, spin-polarised): 21 s on 16 vCPUs (AMD EPYC).", "r²SCAN+SOC single point with density of states (14 atoms, 54 k-points, 432-point k-mesh for the density of states): 54 s on 16 vCPUs (AMD EPYC).", "Together these used 7.4 vCPU-hours."]}}